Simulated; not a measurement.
{"formula": "Pr2Hf2O5S2", "space_group": "I4/mmm", "property": "Bader charges", "method": {"name": "r²SCAN, with Bader's analysis of the density", "program": "our DFT code", "known_error": "In our tests on ten compounds of lanthanides with 4f in the core, our DFT code's charge on the lanthanide was 0.03 to 0.08 e higher than VASP's, and no other element's differed by more."}, "notes": ["Sites are numbered by element in the order of the structure's list, and are given only where an element's atoms differ by 0.05 e or more.", "A Bader charge is not an oxidation state: in a salt it's usually smaller, and in an alloy it also counts how the atoms share the space.", "Our own script averages the atoms' charges, and gives any maximum of the density on a bond between two like atoms of a non-metal or metalloid to those atoms.", "The values leave out spin–orbit coupling.", "The remaining notes are on the crystal's structure and ground state.", "Pr is calculated as trivalent, with its 4f electrons held in the core, so their moment and levels are left out. Its PAW file is pslibrary's, regenerated with an added f projector that was set by agreement with VASP.", "Pr's filled 4f level can really lie above the anions' bands, and narrow the gap greatly.", "The gap in r²SCAN is usually too narrow, unless a real 4f level lies inside it.", "The ground state's values with spin–orbit coupling are our DFT code's without it, plus the changes that VASP finds in r²SCAN, since our DFT code can't add it with our PAW files that hold 4f electrons in the core."], "values": {"mean_charges_e": {"Pr": 2.09, "Hf": 2.68, "O": -1.38, "S": -1.33}, "charges_of_unlike_sites_e": {"O1": -1.3, "O2": -1.39}, "mean_basin_volumes_Å3": {"Pr": 17.3, "Hf": 10.9, "O": 16.2, "S": 25.5}}, "structure": {"cell": {"a": 4.001, "c": 24.043}, "sites": [["Pr", "4e", 0, 0, 0.3297], ["Hf", "4e", 0, 0, 0.0805], ["O", "2a", 0, 0, 0], ["O", "8g", 0, 0.5, 0.1028], ["S", "4e", 0, 0, 0.2048]], "relaxed_in": "r²SCAN", "starting_structure": "a calculated one from the Alexandria database"}, "ground_state": {"method": "r²SCAN", "program": "our DFT code", "energy_above_hull_meV_per_atom": 0, "magnetic_order_without_4f_moments": "none"}, "notes_on_the_results": {"notes": ["The basins leave out 2% of the cell, where the density is under 0.001 electrons per bohr³."]}, "run_times": {"this_property": ["Our DFT code, r²SCAN single point with Bader charges (11 atoms, 243 k-points): 12 s on 4 vCPUs (AMD EPYC)."]}}